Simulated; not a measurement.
{"material": "amorphous Ni₆₄B₃₆", "nominal_atomic_percent": {"B": 36.0, "Ni": 64.0}, "how_its_cells_were_made": "The learned potential PET-MAD-S 1.6 cooled 6 melts of about 100 atoms (starting temperature 2300 to 2600 K) at 63 to 72 K/ps, with its pressure corrected to DFT's, to 45% of their starting temperature, and then to 300 K in a few ps. VASP, in r²SCAN at one k-point, without spin, then relaxed each glass's atoms and volume at 0 K. So fast a quench leaves more disorder than a real glass has, and the composition may really crystallise or unmix.", "cell": "Number 3 of 6. One cell's values scatter about the glass's.", "atoms_in_the_cell": {"B": 36, "Ni": 64}, "structure": {"method": "A learned potential's quench, relaxed in r²SCAN by VASP.", "cubic_cell_side_angstrom": 9.604, "positions_angstrom": {"B": [[7.21, 6.87, 3.91], [7.39, 4.99, 1.08], [3.87, 8.17, 5.8], [5.81, 3.64, 3.66], [3.81, 2.71, 6.64], [9.02, 1.05, 5.8], [6.71, 9.24, 1.11], [8.66, 5.44, 6.13], [8.48, 3.25, 3.87], [4.59, 2.91, 0.09], [5.54, 7.83, 0.91], [5.47, 5.22, 6.04], [6.84, 2.9, 7.29], [0.87, 4.4, 0.01], [7.19, 5.67, 8.92], [7.16, 0.75, 2.4], [7.31, 2.01, 8.71], [3.55, 0.71, 3.18], [2.17, 8.37, 8.66], [1.96, 3.48, 5.32], [4.22, 0.99, 9.49], [0.66, 3.07, 6.52], [3.27, 6.3, 0.65], [6.05, 0.55, 5.05], [7.34, 8.46, 7.63], [3.73, 5.73, 8.54], [2.9, 8.6, 2.89], [1.39, 0.1, 7.71], [0.53, 5.75, 3.32], [1.19, 3.09, 8.37], [0.9, 8.0, 5.17], [1.6, 2.68, 2.62], [3.57, 5.21, 2.11], [0.29, 0.53, 0.82], [2.58, 5.18, 5.35], [0.2, 7.32, 1.15]], "Ni": [[1.57, 0.6, 2.44], [6.2, 5.66, 2.64], [5.97, 6.82, 7.7], [8.33, 2.97, 5.97], [8.49, 6.37, 2.37], [0.04, 4.0, 2.35], [6.43, 8.27, 2.8], [2.35, 4.28, 7.17], [3.42, 1.99, 1.56], [5.81, 9.24, 8.88], [8.98, 1.66, 2.23], [4.41, 9.4, 1.51], [5.29, 1.84, 7.91], [1.49, 5.74, 1.5], [3.05, 4.33, 0.25], [1.17, 2.5, 0.7], [2.12, 0.48, 9.58], [9.36, 8.91, 6.68], [2.2, 8.0, 1.06], [4.72, 4.24, 7.69], [7.23, 3.35, 2.32], [2.79, 7.0, 4.51], [1.01, 7.69, 3.07], [4.87, 3.79, 1.9], [6.06, 1.62, 0.82], [3.03, 2.43, 3.99], [4.17, 7.08, 2.33], [1.77, 6.35, 8.71], [4.0, 7.66, 8.96], [8.98, 6.8, 4.71], [8.48, 6.8, 7.55], [6.43, 3.76, 9.27], [8.1, 0.51, 9.54], [7.09, 4.79, 7.12], [2.18, 4.59, 3.47], [2.13, 8.13, 6.72], [9.48, 9.43, 4.26], [2.3, 9.47, 4.68], [9.48, 4.47, 7.73], [7.63, 1.41, 4.26], [5.41, 1.64, 3.34], [1.04, 6.18, 6.28], [7.36, 0.86, 6.94], [7.4, 7.57, 0.09], [4.59, 8.88, 4.09], [0.17, 4.49, 4.82], [8.64, 3.2, 0.15], [3.78, 6.23, 6.61], [3.56, 0.11, 7.71], [5.5, 8.91, 6.54], [5.66, 3.12, 5.64], [3.05, 2.39, 8.53], [0.56, 2.16, 4.43], [7.2, 4.92, 4.68], [5.35, 5.87, 0.39], [0.21, 8.49, 9.11], [4.41, 4.92, 4.2], [8.75, 8.86, 1.93], [0.01, 1.55, 7.88], [7.37, 8.6, 5.14], [4.26, 1.12, 5.59], [9.04, 5.74, 0.14], [5.58, 6.91, 5.03], [2.05, 1.66, 6.45]]}}, "density": {"method": "The volume that VASP's r²SCAN gave after the learned potential's quench.", "known_error": "Against 31 measured amorphous metals it was 3% high on average, and its root-mean-square error in a change was 9%.", "g_per_cm3": 7.77}, "resistivity": {"method": "Calculated by the Kubo–Greenwood formula, in r²SCAN without spin, by our plane-wave PAW DFT code, at 500 eV on a shifted 3×3×3 mesh. The formula's delta function is broadened to a half-width of 0.1 eV at 1/e of its height. The conductivity is averaged over the axes. The structure is VASP's relaxed one, with no thermal motion, so the temperature enters only by the Fermi function. Spin–orbit coupling, localisation beyond the cell, and a real sample's impurities, voids and surfaces are left out.", "known_error": "It narrowly missed our bar on 93 measured amorphous metals with under 40% of Mn, Fe and Co. It was about 10% low on average, and the root-mean-square error of the logarithm was 26% (32% among films), against 53% for one constant. By a split made afterwards, the 71 that are based on transition metals give 21% against 28%, with 83% of clearly different pairs in the right order, where our bar is 85%. All ten that measure over 300 µΩ cm came out at 0.4 to 0.7 of that. Only one of the 93 held nitrogen, and none was a boride or phosphide of an early transition metal.", "cautions": ["Some of these results are doubtful; see the notes after them."], "at_300_k_microohm_cm": 140.0, "at_other_broadenings_microohm_cm": {"0.05 eV": 150.0, "0.2 eV": 143.0, "0.4 eV": 147.0}, "notes_on_the_results": {"cautions": ["In this cell, the program found no broadening at which the conductivity is level at 300 K.", "Among the checked alloys that were calculated at 100 to 200 µΩ cm, one constant did as well as this method (22%), so a small difference from another such alloy may not be real."]}}, "density_of_states": {"method": "Our sums over the same levels, in r²SCAN without spin, by our plane-wave PAW DFT code, each broadened by exp(−x²/s²) with s = 0.15 eV, and counting both spins.", "known_error": "It wasn't checked against measurements. A measured Sommerfeld coefficient is larger than the bare one, by the electrons' coupling to vibrations and spins.", "at_the_fermi_level_per_ev_and_atom": 0.43}, "run_times": ["r²SCAN ground state and Kubo–Greenwood sums in our DFT code (100 atoms): 115 s on 16 vCPUs (AMD EPYC)."]}